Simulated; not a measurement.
{"formula": "ScCrS3", "space_group": "R-3", "property": "phonon spectrum", "method": {"name": "harmonic phonons by finite displacements in r²SCAN", "program": "The DFT code for the forces and phonopy 4.13 for the interpolation, with our own scripts for the force constants and sums", "known_error": "In our tests of r²SCAN on magnetic insulators, mostly with a U, the highest optical frequency at Γ, without any longitudinal shift, was typically 1% from the measured one and at worst 35% (17 crystals), and the entropy, which lacks the spins' part, up to 22% too low (4)."}, "notes": ["The force constants are from frozen waves at 4 distinct wavevectors, on a superlattice that is at least 12 Å across.", "The LO–TO splitting is from Born charges and ε∞ found by perturbation theory with PBEsol+U, on the crystal as relaxed in PBEsol+U, with a U of 2.8 eV on Cr, so the longitudinal modes and the highest frequency are less sure than the rest.", "The optical frequencies at Γ are without the shift of the longitudinal modes.", "The sums over the modes are given whether or not the crystal survives to each temperature, and leave out anharmonicity, thermal expansion and the spins' part.", "An instability between the calculated wavevectors could be missed, as could a weak one to a uniform strain.", "The Debye temperature is that of a Debye spectrum with the same mean frequency, and can lie far from the usual one, which rests on the sound waves.", "The dispersion's lines are in the reciprocal axes of the conventional cell, and run from Γ up to the wave that doubles the primitive cell. A point with * is interpolated, which is least sure for the lowest branches, and can make a real mode imaginary. At ζ = 0 the longitudinal modes have their shift for that direction.", "Wavevectors q are in the reciprocal axes of the conventional cell.", "The remaining notes are on the crystal's structure and ground state.", "r²SCAN can choose the wrong magnetic order, or give one to a crystal that really has none."], "caution": "The crystal's structure or ground state is in some doubt; see the notes after the results.", "values": {"has_imaginary_modes": false, "highest_frequency_cm-1": 392, "optical_frequencies_at_gamma_cm-1": [142, 159, 159, 173, 173, 181, 185, 185, 197, 230, 230, 240, 267, 267, 276, 280, 280, 302, 302, 302, 313, 314, 314, 333, 333, 334, 356], "highest_longitudinal_frequency_at_gamma_cm-1": 375, "frequencies_at_zone_boundary_cm-1": {"q = (0, 1/2, 1)": [89, 103, 125, 130, 136, 143, 152, 158, 169, 180, 194, 197, 222, 232, 243, 244, 260, 268, 297, 298, 299, 304, 309, 316, 320, 323, 337, 342, 343, 356], "q = (1/2, 0, 1/2)": [93, 107, 109, 113, 144, 146, 171, 178, 190, 201, 207, 212, 213, 217, 226, 235, 238, 241, 280, 296, 302, 305, 311, 318, 325, 325, 347, 350, 368, 374], "q = (0, 0, 3/2)": [110, 110, 116, 117, 117, 158, 179, 188, 188, 198, 198, 201, 219, 219, 226, 236, 236, 238, 289, 289, 306, 306, 320, 324, 326, 326, 332, 332, 370, 392]}, "dispersion_cm-1": {"(ζ, 0, 0)": {"ζ = 0": [0, 0, 0, 142, 159, 159, 173, 181, 182, 185, 185, 197, 230, 235, 240, 267, 267, 276, 280, 280, 302, 302, 308, 313, 314, 333, 333, 334, 356, 375], "ζ = 3/4*": [88, 93, 121, 126, 145, 150, 161, 176, 182, 192, 201, 206, 212, 220, 229, 234, 251, 261, 283, 293, 300, 307, 315, 319, 322, 330, 337, 340, 363, 373], "ζ = 3/2": [89, 103, 125, 130, 136, 143, 152, 158, 169, 180, 194, 197, 222, 232, 243, 244, 260, 268, 297, 298, 299, 304, 309, 316, 320, 323, 337, 342, 343, 356]}, "(ζ, ζ, 0)": {"ζ = 0": [0, 0, 0, 142, 159, 159, 173, 181, 182, 185, 185, 197, 230, 235, 240, 267, 267, 276, 280, 280, 302, 302, 308, 313, 314, 333, 333, 334, 356, 375], "ζ = 1/3*": [100, 105, 117, 124, 137, 139, 158, 162, 186, 194, 203, 206, 215, 220, 229, 240, 249, 265, 284, 296, 300, 307, 310, 314, 319, 326, 339, 351, 354, 368], "ζ = 1/2": [89, 103, 125, 130, 136, 143, 152, 158, 169, 180, 194, 197, 222, 232, 243, 244, 260, 268, 297, 298, 299, 304, 309, 316, 320, 323, 337, 342, 343, 356]}, "(0, 0, ζ)": {"ζ = 0": [0, 0, 0, 142, 159, 159, 173, 173, 181, 185, 185, 201, 230, 230, 240, 267, 267, 280, 280, 292, 302, 302, 313, 314, 314, 331, 333, 333, 356, 366], "ζ = 3/4*": [64, 64, 92, 139, 148, 148, 170, 172, 172, 200, 200, 211, 218, 218, 236, 256, 256, 261, 283, 283, 305, 305, 315, 321, 321, 329, 333, 333, 363, 381], "ζ = 3/2": [110, 110, 116, 117, 117, 158, 179, 188, 188, 198, 198, 201, 219, 219, 226, 236, 236, 238, 289, 289, 306, 306, 320, 324, 326, 326, 332, 332, 370, 392]}}, "density_of_states": {"bin_width_cm-1": 20, "percent_of_modes": [0, 0, 0, 1, 3, 4, 7, 6, 7, 7, 9, 7, 7, 3, 7, 13, 9, 6, 4, 0]}, "mean_frequency_cm-1": 237, "mean_frequency_by_element_cm-1": {"Sc": 210, "Cr": 225, "S": 250}, "debye_temperature_of_the_mean_frequency_K": 455, "widest_gap_cm-1": 0, "zero_point_energy_meV_per_atom": 44.1, "vibrational_free_energy_meV_per_atom": {"50 K": 44, "100 K": 42, "200 K": 31, "298 K": 9, "600 K": -97, "1000 K": -296}, "vibrational_entropy_J_per_K_mol_atoms": {"50 K": 1.2, "100 K": 5.8, "200 K": 16.6, "298 K": 24.9, "600 K": 41.3, "1000 K": 53.8}, "isochoric_heat_capacity_J_per_K_mol_atoms": {"50 K": 3.2, "100 K": 11.0, "200 K": 19.4, "298 K": 22.2, "600 K": 24.2, "1000 K": 24.7}, "isochoric_specific_heat_at_298_K_J_per_g_K": 0.574, "mean_on_site_force_constant_N_per_m": {"Sc": 133, "Cr": 175, "S": 131}, "rms_displacement_along_one_axis_at_298_K_Å": {"Sc": 0.082, "Cr": 0.073, "S": 0.083}, "rms_displacement_along_one_axis_at_0_K_Å": {"Sc": 0.046, "Cr": 0.041, "S": 0.05}, "rms_displacement_by_axis_at_298_K_Å": {"Sc": {"c": 0.082, "perpendicular to c": 0.081}, "Cr": {"c": 0.073, "perpendicular to c": 0.072}, "S": {"c": 0.085, "perpendicular to c": 0.081}}}, "structure": {"cell": {"a": 6.248, "c": 16.925}, "sites": [["Sc", "6c", 0, 0, 0.1516], ["Cr", "6c", 0, 0, 0.3406], ["S", "18f", 0.0159, 0.3644, 0.921]], "relaxed_in": "r²SCAN", "starting_structure": "a calculated one from the Alexandria database"}, "ground_state": {"method": "r²SCAN", "program": "dft", "energy_above_hull_meV_per_atom": 61, "magnetic_order": "ferromagnetic", "kind_of_order_is_decided_in_this_method": false}, "notes_on_the_results": {"notes": ["The zone's boundary is listed only where a wave doubles the cell. The softest mode there has 54% of its kinetic energy on S, 25% on Cr and 21% on Sc. S moves furthest.", "The spectrum has no gap wider than 6 cm⁻¹.", "The forces are those of its calculated ferromagnetic order at 0 K.", "The remaining notes are on the crystal's structure and ground state.", "The magnetic order is undecided, since the lowest states are too close to rank with confidence.", "The gap depends on the order: in r²SCAN and on the same k-points, another state, with opposed spins and no net moment, has a gap that is 0.22 eV wider.", "Without a U, the gap in r²SCAN of a compound with moments on an open d shell can be several times too narrow."]}, "run_times": {"this_property": ["r²SCAN single point (10 atoms, 128 k-points, spin-polarised): 22 s on 4 vCPUs (Intel Xeon).", "r²SCAN single point, 47 runs (spin-polarised): from 11 s (10 atoms, 128 k-points) to 36 s (20 atoms, 64 k-points) on 16 vCPUs, summing to 20 min.", "PBEsol+U single point, 2 runs (10 atoms, spin-polarised): 8 s (4×4×4 k-mesh) and 15 s (6×6×6 k-mesh) on 4 vCPUs.", "PBEsol+U relaxation (10 atoms, 100 k-points, spin-polarised, 5 steps): 9 s on 16 vCPUs (AMD EPYC).", "PBEsol+U single point with band energies, 2 runs (10 atoms, 6×6×6 k-mesh, spin-polarised): 10 s (bands at 56 k-points) and 12 s (bands at 146 k-points) on 16 vCPUs (AMD EPYC).", "PBEsol+U single point with band energies, 3 runs (10 atoms, 6×6×6 k-mesh, spin-polarised): from 15 s (bands at 15 k-points) to 20 s (bands at 45 k-points) on 4 vCPUs, summing to 53 s.", "PBEsol+U DFPT permittivity and Born charges with their ground state (10 atoms, 5×5×5 k-mesh, further k-points of its own for the field's response, spin-polarised): 33 s on 16 vCPUs (AMD EPYC).", "phonopy, phonon spectrum and thermal properties from given force constants (10 atoms): 3 s on 4 vCPUs (AMD EPYC).", "phonopy, phonon density of states from given force constants (10 atoms): 2 s on 4 vCPUs (AMD EPYC).", "phonopy, phonon dispersion from given force constants (10 atoms): 1 s on 4 vCPUs (AMD EPYC).", "Together these used 5.7 vCPU-hours."]}}